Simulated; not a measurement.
{"formula": "GaSi2HS", "space_group": "R3m", "property": "relaxed structure and formation energy", "method": {"name": "r²SCAN+rVV10", "program": "dft", "known_error": "On layered crystals in our tests, it missed measured formation enthalpies by 0.08 eV per atom and volumes by 1.9% on average. Its competing phases and elements may have used any of our builds. Put on one zero, their energies agreed within 0.13 meV per atom in nine of ten, but about one magnetic run in fifty ended in another state."}, "notes": ["A learned potential took the relaxation's first steps, and DFT finished it. No distortion of lower symmetry was looked for, except any that an order of spins or orbitals brings, so the crystal may be unstable against one.", "The hull is built from a list of measured and predicted phases of these elements, in the same method. Most of those were relaxed by a learned potential and then loosely by DFT, which in a few left the potential's cell as it was.", "The formation energy leaves out zero-point energy, which matters with so much hydrogen.", "A label such as Si1 counts that element's sites, in the structure's order.", "Our list of phases has no other structure of this formula, so none was compared.", "The gap in r²SCAN+rVV10 is typically 20 to 30% too narrow, by our tests."], "structure": {"cell": {"a": 3.746, "c": 23.889}, "sites": [["Ga", "3a", 0, 0, 0], ["Si", "3a", 0, 0, 0.0998], ["Si", "3a", 0, 0, 0.7998], ["H", "3a", 0, 0, 0.8623], ["S", "3a", 0, 0, 0.2916]], "relaxed_in": "r²SCAN+rVV10", "before_relaxation": {"source": "a calculated one from the Alexandria database", "space_group": "R3m", "cell": {"a": 3.777, "c": 25.684}, "sites": [["Ga", "3a", 0, 0, 0], ["Si", "3a", 0, 0, 0.0938], ["Si", "3a", 0, 0, 0.7913], ["H", "3a", 0, 0, 0.8498], ["S", "3a", 0, 0, 0.2938]]}}, "values": {"formation_energy_eV_per_atom": -0.262, "energy_above_hull_meV_per_atom": 49, "cohesive_energy_eV_per_atom": 3.88, "band_gap_eV": 1.37, "gap_is_direct": true, "least_direct_gap_eV": 1.37, "density_g_per_cm3": 2.73, "volume_Å3_per_atom": 19.35, "magnetic_order": "none", "dimensions_of_bonding": 2, "is_polar": true, "nearest_neighbours_Å": {"Si–H": 1.49, "Si–Si": 2.3, "Ga–S": 2.38}, "neighbours": {"Ga": "3 S at 2.38 Å and 1 Si at 2.38 Å [GaS₃Si tetrahedron, angles 104 to 115°]", "Si1": "3 Si at 2.30 Å and 1 Ga at 2.38 Å", "Si2": "1 H at 1.49 Å and 3 Si at 2.30 Å", "H": "1 Si at 1.49 Å", "S": "3 Ga at 2.38 Å"}, "shortest_distances_of_other_pairs_Å": {"Ga–Ga": 3.75}, "lowest_mixture_of_other_formulas": [{"formula": "GaS", "space_group": "P6_3/mmc", "share_of_atoms": 0.4, "formation_energy_eV_per_atom": -0.774, "structure_is_from": "the Materials Project"}, {"formula": "Si", "share_of_atoms": 0.4}, {"formula": "H2", "space_group": "I4/mmm", "share_of_atoms": 0.2, "formation_energy_eV_per_atom": -0.004, "structure_is_from": "the Materials Project"}], "energy_above_that_mixture_meV_per_atom": 49}, "notes_on_the_results": {"notes": ["Through its 3 S, Ga shares corners with 6 Ga (Ga–S–Ga 104°). That count leaves out Si.", "The strongest bonds, judged by their lengths, form layers, and the shortest contact between those is H–S at 3.15 Å.", "The formation energy is relative to α-Ga, diamond Si, H₂ molecules and orthorhombic S₈.", "No moments survive from a start with parallel spins.", "The band gap is direct, at the zone-boundary point k = (0, 0, 1.5). Here k is in the reciprocal axes of the conventional cell."]}, "run_times": {"relaxation_and_ground_state": ["The learned potential PET-MAD, first guess at the structure, which DFT may not use (5 atoms): 15 s on 4 vCPUs (AMD EPYC).", "r²SCAN+rVV10 single point (5 atoms, 100 k-points, spin-polarised): 11 s on 4 vCPUs (Intel Xeon).", "r²SCAN+rVV10 relaxation, 2 runs (5 atoms): 13 s (100 k-points, 8 steps) and 13 s (400 k-points, 2 steps) on 4 vCPUs (Intel Xeon).", "r²SCAN+rVV10 single point with band energies, 2 runs (5 atoms, 100 k-points): 5 s (bands at 8 k-points) and 11 s (bands at 80 k-points) on 4 vCPUs (Intel Xeon).", "Together these used 4.5 vCPU-minutes."]}}